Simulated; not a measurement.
{"material": "amorphous Al₀.₆Si₀.₄O₁.₂₄N₀.₃₁ on 4H-SiC", "family": "amorphous insulators on GaN and silicon carbide", "design": {"channel": "4H-SiC", "host": "Al", "guest": "Si", "share": 0.4, "nitrogen": 0.2}, "what": "one periodic stack of amorphous Al₀.₆Si₀.₄O₁.₂₄N₀.₃₁ and 4H-SiC(0001), with two interfaces", "formula": "Al27C120H24N15O66Si138", "method": "Quenched from the melt with the learned potential PET-MAD, and partly relaxed in r²SCAN with the channel's inner planes held. The barriers use this stack's line-up, HSE06 edges for the channel, and dielectric-dependent PBE0 edges for the vibrating glass. The channel is two mirrored halves, whose backs are capped with hydrogen and face each other across a gap.", "check_against_measurements": {"summary": "Barriers for holes were compared with 18 photoemission values from three groups, mostly of simple oxides on GaN. A change of insulator within one group's values was 0.63 eV off, against 1.03 eV for predicting no change, but among the metal oxides alone it was hardly better than predicting no change. Barriers for electrons failed the same check (1.6 eV off, no better than no change), and oxynitrides, the interface's own dipole and the other properties are unchecked.", "properties": {"barrier for holes": {"bar": "missed, with an error in a change of 0.63 eV, where 0.5 was allowed and predicting no change gives 1.03", "least_change_taken_as_resolved": "0.65 eV"}}, "failed": {"barrier for electrons": "an error in a change of 1.63 eV, against a bar of 0.50 and 1.60 for predicting no change"}}, "known_limit": "Against 12 measured cases on GaN and SiC, ten of this method's conduction edges were within about 0.8 eV, as often high as low. MgO's was about 3 eV too low, and that of an oxide of Al and Ti 1.5 eV too high. So a change in the barrier for electrons between insulators was no better than predicting none.", "caveats": ["By our own rule, a cell is partly crystallised if its cations' strongest Bragg peak is over half a perfect crystal's. Glassy ones have 0.15 to 0.4 of it, and some lie between.", "The hybrid's gaps of these glasses can miss those of real films by about 2 eV either way. Silica's is 9.9 eV against a measured 8.9 (Afanas'ev and Stesmans, 2000), and MgO's barriers on GaN are 2.3 eV for holes and 0.1 for electrons, against a measured 1.2 and 2.8 (Supardan and colleagues, 2019)."], "against_photoemission": "This very pair wasn't compared. In the check's Al₂O₃ on 4H-SiC, the insulator's conduction edge over the channel's valence edge is 0.82 eV below one group's measured value, and the barrier for holes is 0.71 eV above one group's measured value. Nitrogen moves the valence edge, and this design may miss by another amount.", "quench_ps": 13.8, "partly_crystallised": false, "strongest_bragg_peak_of_the_cations": 0.236, "barriers_ev": {"electrons": 1.023, "holes": 2.512}, "r2scan_gap_at_one_k_point_ev": 2.677, "largest_force_left_ev_angstrom": 0.085, "structure_from_learned_potential": {"lattice_angstrom": [[9.228, 5.328, 0.0], [-9.228, 5.328, 0.0], [0.0, 0.0, 45.008]], "sites_fractional": [["Si", 0.003, 0.5044, 0.6102], ["Si", 0.1638, 0.8362, 0.6094], ["Si", 0.0004, 0.0087, 0.6083], ["Si", 0.1678, 0.3424, 0.6088], ["Si", 0.3355, 0.6725, 0.6081], ["Si", 0.326, 0.1717, 0.6105], ["Si", 0.4995, 0.5013, 0.6084], ["Si", 0.6655, 0.8312, 0.6084], ["Si", 0.4996, 0.9999, 0.6062], ["Si", 0.6561, 0.3274, 0.6111], ["Si", 0.8327, 0.6708, 0.6092], ["Si", 0.8279, 0.1674, 0.6093], ["C", 0.1668, 0.6697, 0.5949], ["C", 0.3313, 0.0039, 0.5965], ["C", 0.1654, 0.1736, 0.5939], ["C", 0.3343, 0.5057, 0.5947], ["C", 0.5007, 0.8339, 0.5939], ["C", 0.4957, 0.333, 0.5954], ["C", 0.6673, 0.6677, 0.5944], ["C", 0.8298, 0.0012, 0.5955], ["C", 0.6645, 0.169, 0.5941], ["C", 0.8311, 0.4997, 0.5977], ["C", 0.9983, 0.8378, 0.5951], ["C", 0.9968, 0.3358, 0.596], ["Si", 0.1664, 0.6668, 0.553], ["Si", 0.3326, 0.0012, 0.5535], ["Si", 0.1668, 0.1682, 0.5527], ["Si", 0.3333, 0.5007, 0.5529], ["Si", 0.5001, 0.8328, 0.5523], ["Si", 0.4991, 0.3327, 0.5534], ["Si", 0.6671, 0.6669, 0.5527], ["Si", 0.8327, 0.0002, 0.5531], ["Si", 0.6666, 0.1678, 0.5527], ["Si", 0.8327, 0.4994, 0.554], ["Si", 0.9996, 0.8341, 0.5531], ["Si", 0.9993, 0.3337, 0.5534], ["C", 0.1667, 0.5, 0.5391], ["C", 0.3333, 0.8333, 0.5391], ["C", 0.1667, 1.0, 0.5391], ["C", 0.3333, 0.3333, 0.5391], ["C", 0.5, 0.6667, 0.5391], ["C", 0.5, 0.1667, 0.5391], ["C", 0.6667, 0.5, 0.5391], ["C", 0.8333, 0.8333, 0.5391], ["C", 0.6667, 1.0, 0.5391], ["C", 0.8333, 0.3333, 0.5391], ["C", 0.0, 0.6667, 0.5391], ["C", 0.0, 0.1667, 0.5391], ["Si", 0.1667, 0.5, 0.497], ["Si", 0.3333, 0.8333, 0.497], ["Si", 0.1667, 1.0, 0.497], ["Si", 0.3333, 0.3333, 0.497], ["Si", 0.5, 0.6667, 0.497], ["Si", 0.5, 0.1667, 0.497], ["Si", 0.6667, 0.5, 0.497], ["Si", 0.8333, 0.8333, 0.497], ["Si", 0.6667, 1.0, 0.497], ["Si", 0.8333, 0.3333, 0.497], ["Si", 0.0, 0.6667, 0.497], ["Si", 0.0, 0.1667, 0.497], ["C", 0.1667, 0.6667, 0.483], ["C", 0.3333, 0.0, 0.483], ["C", 0.1667, 0.1667, 0.483], ["C", 0.3333, 0.5, 0.483], ["C", 0.5, 0.8333, 0.483], ["C", 0.5, 0.3333, 0.483], ["C", 0.6667, 0.6667, 0.483], ["C", 0.8333, 0.0, 0.483], ["C", 0.6667, 0.1667, 0.483], ["C", 0.8333, 0.5, 0.483], ["C", 0.0, 0.8333, 0.483], ["C", 0.0, 0.3333, 0.483], ["Si", 0.1667, 0.6667, 0.441], ["Si", 0.3333, 0.0, 0.441], ["Si", 0.1667, 0.1667, 0.441], ["Si", 0.3333, 0.5, 0.441], ["Si", 0.5, 0.8333, 0.441], ["Si", 0.5, 0.3333, 0.441], ["Si", 0.6667, 0.6667, 0.441], ["Si", 0.8333, 0.0, 0.441], ["Si", 0.6667, 0.1667, 0.441], ["Si", 0.8333, 0.5, 0.441], ["Si", 0.0, 0.8333, 0.441], ["Si", 0.0, 0.3333, 0.441], ["C", 1.0, 0.5, 0.4272], ["C", 0.1667, 0.8333, 0.4272], ["C", 0.0, 0.0, 0.4272], ["C", 0.1667, 0.3333, 0.4272], ["C", 0.3333, 0.6667, 0.4272], ["C", 0.3333, 0.1667, 0.4272], ["C", 0.5, 0.5, 0.4272], ["C", 0.6667, 0.8333, 0.4272], ["C", 0.5, 1.0, 0.4272], ["C", 0.6667, 0.3333, 0.4272], ["C", 0.8333, 0.6667, 0.4272], ["C", 0.8333, 0.1667, 0.4272], ["Si", 1.0, 0.5, 0.3851], ["Si", 0.1667, 0.8333, 0.3851], ["Si", 0.0, 0.0, 0.3851], ["Si", 0.1667, 0.3333, 0.3851], ["Si", 0.3333, 0.6667, 0.3851], ["Si", 0.3333, 0.1667, 0.3851], ["Si", 0.5, 0.5, 0.3851], ["Si", 0.6667, 0.8333, 0.3851], ["Si", 0.5, 1.0, 0.3851], ["Si", 0.6667, 0.3333, 0.3851], ["Si", 0.8333, 0.6667, 0.3851], ["Si", 0.8333, 0.1667, 0.3851], ["C", 0.1667, 0.6667, 0.3711], ["C", 0.3333, 0.0, 0.3711], ["C", 0.1667, 0.1667, 0.3711], ["C", 0.3333, 0.5, 0.3711], ["C", 0.5, 0.8333, 0.3711], ["C", 0.5, 0.3333, 0.3711], ["C", 0.6667, 0.6667, 0.3711], ["C", 0.8333, 0.0, 0.3711], ["C", 0.6667, 0.1667, 0.3711], ["C", 0.8333, 0.5, 0.3711], ["C", 0.0, 0.8333, 0.3711], ["C", 0.0, 0.3333, 0.3711], ["H", 0.1667, 0.6667, 0.3473], ["H", 0.3333, 0.0, 0.3473], ["H", 0.1667, 0.1667, 0.3473], ["H", 0.3333, 0.5, 0.3473], ["H", 0.5, 0.8333, 0.3473], ["H", 0.5, 0.3333, 0.3473], ["H", 0.6667, 0.6667, 0.3473], ["H", 0.8333, 0.0, 0.3473], ["H", 0.6667, 0.1667, 0.3473], ["H", 0.8333, 0.5, 0.3473], ["H", 0.0, 0.8333, 0.3473], ["H", 0.0, 0.3333, 0.3473], ["Si", 0.9972, 0.5004, 0.001], ["Si", 0.1674, 0.8399, 0.9979], ["Si", 0.0002, 0.0023, 0.0012], ["Si", 0.164, 0.3395, 0.0007], ["Si", 0.3343, 0.6694, 0.0014], ["Si", 0.34, 0.1775, 0.9967], ["Si", 0.4982, 0.5053, 0.9974], ["Si", 0.6717, 0.8377, 0.0012], ["Si", 0.5055, 0.0, 0.9973], ["Si", 0.6674, 0.3372, 0.0009], ["Si", 0.8354, 0.6673, 0.0006], ["Si", 0.837, 0.1673, 0.9992], ["C", 0.1663, 0.6708, 0.0129], ["C", 0.338, 0.0062, 0.0107], ["C", 0.17, 0.1708, 0.0126], ["C", 0.3337, 0.503, 0.0146], ["C", 0.5015, 0.835, 0.0143], ["C", 0.5013, 0.3393, 0.0131], ["C", 0.6679, 0.6673, 0.0132], ["C", 0.8367, 0.004, 0.0153], ["C", 0.669, 0.1688, 0.0125], ["C", 0.8335, 0.5017, 0.0148], ["C", 0.0006, 0.8357, 0.0141], ["C", 0.9974, 0.3355, 0.0149], ["Si", 0.1668, 0.6677, 0.0556], ["Si", 0.3344, 0.0016, 0.0545], ["Si", 0.1679, 0.1674, 0.0554], ["Si", 0.3339, 0.5006, 0.056], ["Si", 0.5001, 0.8337, 0.056], ["Si", 0.4995, 0.3343, 0.0554], ["Si", 0.6663, 0.6661, 0.0555], ["Si", 0.8341, 0.001, 0.0565], ["Si", 0.667, 0.1666, 0.0553], ["Si", 0.8332, 0.5001, 0.0565], ["Si", 0.0001, 0.8339, 0.056], ["Si", 0.9992, 0.3333, 0.0563], ["C", 0.1667, 0.5, 0.0698], ["C", 0.3333, 0.8333, 0.0698], ["C", 0.1667, 1.0, 0.0698], ["C", 0.3333, 0.3333, 0.0698], ["C", 0.5, 0.6667, 0.0698], ["C", 0.5, 0.1667, 0.0698], ["C", 0.6667, 0.5, 0.0698], ["C", 0.8333, 0.8333, 0.0698], ["C", 0.6667, 1.0, 0.0698], ["C", 0.8333, 0.3333, 0.0698], ["C", 0.0, 0.6667, 0.0698], ["C", 0.0, 0.1667, 0.0698], ["Si", 0.1667, 0.5, 0.1119], ["Si", 0.3333, 0.8333, 0.1119], ["Si", 0.1667, 1.0, 0.1119], ["Si", 0.3333, 0.3333, 0.1119], ["Si", 0.5, 0.6667, 0.1119], ["Si", 0.5, 0.1667, 0.1119], ["Si", 0.6667, 0.5, 0.1119], ["Si", 0.8333, 0.8333, 0.1119], ["Si", 0.6667, 1.0, 0.1119], ["Si", 0.8333, 0.3333, 0.1119], ["Si", 0.0, 0.6667, 0.1119], ["Si", 0.0, 0.1667, 0.1119], ["C", 0.1667, 0.6667, 0.1259], ["C", 0.3333, 0.0, 0.1259], ["C", 0.1667, 0.1667, 0.1259], ["C", 0.3333, 0.5, 0.1259], ["C", 0.5, 0.8333, 0.1259], ["C", 0.5, 0.3333, 0.1259], ["C", 0.6667, 0.6667, 0.1259], ["C", 0.8333, 0.0, 0.1259], ["C", 0.6667, 0.1667, 0.1259], ["C", 0.8333, 0.5, 0.1259], ["C", 0.0, 0.8333, 0.1259], ["C", 0.0, 0.3333, 0.1259], ["Si", 0.1667, 0.6667, 0.1678], ["Si", 0.3333, 0.0, 0.1678], ["Si", 0.1667, 0.1667, 0.1678], ["Si", 0.3333, 0.5, 0.1678], ["Si", 0.5, 0.8333, 0.1678], ["Si", 0.5, 0.3333, 0.1678], ["Si", 0.6667, 0.6667, 0.1678], ["Si", 0.8333, 0.0, 0.1678], ["Si", 0.6667, 0.1667, 0.1678], ["Si", 0.8333, 0.5, 0.1678], ["Si", 0.0, 0.8333, 0.1678], ["Si", 0.0, 0.3333, 0.1678], ["C", 1.0, 0.5, 0.1817], ["C", 0.1667, 0.8333, 0.1817], ["C", 0.0, 0.0, 0.1817], ["C", 0.1667, 0.3333, 0.1817], ["C", 0.3333, 0.6667, 0.1817], ["C", 0.3333, 0.1667, 0.1817], ["C", 0.5, 0.5, 0.1817], ["C", 0.6667, 0.8333, 0.1817], ["C", 0.5, 1.0, 0.1817], ["C", 0.6667, 0.3333, 0.1817], ["C", 0.8333, 0.6667, 0.1817], ["C", 0.8333, 0.1667, 0.1817], ["Si", 1.0, 0.5, 0.2238], ["Si", 0.1667, 0.8333, 0.2238], ["Si", 0.0, 0.0, 0.2238], ["Si", 0.1667, 0.3333, 0.2238], ["Si", 0.3333, 0.6667, 0.2238], ["Si", 0.3333, 0.1667, 0.2238], ["Si", 0.5, 0.5, 0.2238], ["Si", 0.6667, 0.8333, 0.2238], ["Si", 0.5, 1.0, 0.2238], ["Si", 0.6667, 0.3333, 0.2238], ["Si", 0.8333, 0.6667, 0.2238], ["Si", 0.8333, 0.1667, 0.2238], ["C", 0.1667, 0.6667, 0.2378], ["C", 0.3333, 0.0, 0.2378], ["C", 0.1667, 0.1667, 0.2378], ["C", 0.3333, 0.5, 0.2378], ["C", 0.5, 0.8333, 0.2378], ["C", 0.5, 0.3333, 0.2378], ["C", 0.6667, 0.6667, 0.2378], ["C", 0.8333, 0.0, 0.2378], ["C", 0.6667, 0.1667, 0.2378], ["C", 0.8333, 0.5, 0.2378], ["C", 0.0, 0.8333, 0.2378], ["C", 0.0, 0.3333, 0.2378], ["H", 0.1667, 0.6667, 0.2616], ["H", 0.3333, 0.0, 0.2616], ["H", 0.1667, 0.1667, 0.2616], ["H", 0.3333, 0.5, 0.2616], ["H", 0.5, 0.8333, 0.2616], ["H", 0.5, 0.3333, 0.2616], ["H", 0.6667, 0.6667, 0.2616], ["H", 0.8333, 0.0, 0.2616], ["H", 0.6667, 0.1667, 0.2616], ["H", 0.8333, 0.5, 0.2616], ["H", 0.0, 0.8333, 0.2616], ["H", 0.0, 0.3333, 0.2616], ["O", 0.2825, 0.5189, 0.7564], ["Si", 0.6773, 0.5862, 0.7285], ["O", 0.6475, 0.1977, 0.8087], ["N", 0.6318, 0.6034, 0.8687], ["N", 0.5378, 0.7665, 0.9179], ["Al", 0.995, 0.8399, 0.9463], ["N", 0.1338, 0.2021, 0.9151], ["Al", 0.8172, 0.6659, 0.8894], ["N", 0.0507, 0.106, 0.7491], ["O", 0.1482, 0.846, 0.9622], ["Al", 0.9985, 0.6826, 0.6632], ["O", 0.8502, 0.1528, 0.963], ["O", 0.9862, 0.4963, 0.9638], ["N", 0.5492, 0.0832, 0.7489], ["Al", 0.3746, 0.0681, 0.7214], ["Al", 0.9844, 0.3975, 0.7527], ["Al", 0.9897, 0.7116, 0.8361], ["N", 0.1467, 0.3429, 0.9633], ["O", 0.8317, 0.0786, 0.7166], ["Al", 0.7473, 0.0256, 0.8704], ["O", 0.9372, 0.8081, 0.9107], ["N", 0.7151, 0.1768, 0.8646], ["Si", 0.4412, 0.9013, 0.7592], ["Si", 0.5913, 0.1835, 0.8435], ["O", 0.7952, 0.3009, 0.7567], ["N", 0.1713, 0.3526, 0.6472], ["Al", 0.7063, 0.7374, 0.8365], ["Si", 0.3203, 0.9558, 0.8194], ["Al", 0.7121, 0.5443, 0.7899], ["O", 0.0405, 0.3162, 0.7823], ["Si", 0.1378, 0.0136, 0.7439], ["O", 0.7354, 0.0618, 0.9109], ["Si", 0.4424, 0.6273, 0.9406], ["O", 0.1871, 0.9822, 0.7122], ["Al", 0.6994, 0.1237, 0.7206], ["O", 0.1715, 0.8173, 0.8294], ["O", 0.3132, 0.0987, 0.8095], ["N", 0.6281, 0.2843, 0.6486], ["O", 0.3203, 0.8568, 0.7325], ["O", 0.5128, 0.5064, 0.6439], ["O", 0.0677, 0.8659, 0.764], ["O", 0.1138, 0.1787, 0.6934], ["O", 0.3805, 0.8966, 0.7919], ["O", 0.8032, 0.1603, 0.6457], ["O", 0.3437, 0.6818, 0.6458], ["O", 0.8967, 0.6072, 0.8031], ["Si", 0.6409, 0.2273, 0.7741], ["Si", 0.0005, 0.0007, 0.8493], ["Al", 0.8272, 0.4963, 0.9431], ["O", 0.3613, 0.6233, 0.8647], ["Si", 0.0053, 0.1745, 0.7192], ["O", 0.1772, 0.0884, 0.8613], ["Si", 0.2376, 0.23, 0.8863], ["O", 0.293, 0.1777, 0.6464], ["Al", 0.4128, 0.6185, 0.7271], ["O", 0.2324, 0.5153, 0.8158], ["O", 0.779, 0.9827, 0.7832], ["O", 0.2506, 0.3357, 0.8539], ["O", 0.6518, 0.8088, 0.6455], ["O", 0.3262, 0.6587, 0.964], ["O", 0.0635, 0.5903, 0.7534], ["O", 0.7182, 0.7505, 0.7348], ["Al", 0.4143, 0.3268, 0.7624], ["Al", 0.9599, 0.1079, 0.7832], ["O", 0.0254, 0.6727, 0.6998], ["O", 0.8357, 0.6748, 0.6465], ["Al", 0.6346, 0.6382, 0.6677], ["O", 0.9243, 0.0742, 0.866], ["N", 0.7036, 0.4864, 0.9113], ["O", 0.675, 0.3594, 0.9641], ["O", 0.0313, 0.5303, 0.6478], ["Al", 0.0089, 0.1647, 0.9457], ["O", 0.6465, 0.8501, 0.8557], ["Si", 0.231, 0.4854, 0.8512], ["O", 0.8695, 0.3635, 0.9084], ["Si", 0.2196, 0.4298, 0.786], ["O", 0.5253, 0.9904, 0.962], ["N", 0.4779, 0.506, 0.9592], ["O", 0.362, 0.2157, 0.9598], ["Si", 0.9976, 0.5002, 0.8877], ["N", 0.4127, 0.324, 0.9009], ["O", 0.5741, 0.3254, 0.8532], ["Al", 0.5168, 0.8276, 0.6675], ["O", 0.013, 0.0424, 0.6441], ["O", 0.0502, 0.0929, 0.8159], ["O", 0.4753, 0.2278, 0.7013], ["O", 0.7887, 0.5723, 0.7525], ["O", 0.1015, 0.5929, 0.9141], ["O", 0.8566, 0.664, 0.9636], ["Al", 0.1656, 0.6882, 0.7203], ["O", 0.3026, 0.3337, 0.7922], ["Al", 0.242, 0.1999, 0.8238], ["Si", 0.6564, 0.1407, 0.6623], ["O", 0.5068, 0.7915, 0.7532], ["O", 0.299, 0.5057, 0.9213], ["O", 0.997, 0.9986, 0.9634], ["O", 0.4435, 0.025, 0.8453], ["Si", 0.5766, 0.4296, 0.8822], ["O", 0.6825, 0.8471, 0.9659], ["O", 0.3182, 0.1434, 0.7521], ["O", 0.5825, 0.3503, 0.7773], ["Al", 0.6267, 0.9344, 0.9402], ["N", 0.6542, 0.6709, 0.7986], ["O", 0.254, 0.6033, 0.7021], ["O", 0.5888, 0.0022, 0.6895], ["O", 0.4974, 0.4914, 0.7396], ["N", 0.6763, 0.5209, 0.6941], ["O", 0.5214, 0.6897, 0.6922], ["Al", 0.1927, 0.5219, 0.6653], ["O", 0.5207, 0.9886, 0.6424], ["O", 0.5776, 0.1909, 0.9167], ["N", 0.9053, 0.8196, 0.846], ["O", 0.1457, 0.8237, 0.6449], ["O", 0.9341, 0.5934, 0.8689], ["O", 0.0338, 0.3393, 0.7217], ["Al", 0.6789, 0.8068, 0.7696], ["Si", 0.1513, 0.1888, 0.6589], ["Al", 0.5292, 0.7045, 0.8807], ["O", 0.7264, 0.2642, 0.6943], ["Al", 0.5298, 0.3074, 0.9348], ["O", 0.0718, 0.4437, 0.8637], ["Si", 0.6226, 0.3435, 0.6847], ["Al", 0.1549, 0.5153, 0.9434], ["Si", 0.7178, 0.2064, 0.9015], ["Al", 0.9728, 0.6804, 0.7666], ["Al", 0.2963, 0.3446, 0.9391]]}, "structure_after_r2scan": {"lattice_angstrom": [[9.228, 5.328, 0.0], [-9.228, 5.328, 0.0], [0.0, 0.0, 45.008]], "sites_fractional": [["Si", 0.0037, 0.5019, 0.61], ["Si", 0.164, 0.8334, 0.6095], ["Si", 0.001, 0.0055, 0.6082], ["Si", 0.1677, 0.3385, 0.609], ["Si", 0.3363, 0.6702, 0.6082], ["Si", 0.3273, 0.1688, 0.6101], ["Si", 0.5008, 0.4989, 0.6087], ["Si", 0.6668, 0.8293, 0.6084], ["Si", 0.4999, 0.9976, 0.6066], ["Si", 0.6572, 0.3243, 0.6113], ["Si", 0.8335, 0.6687, 0.6094], ["Si", 0.8287, 0.1641, 0.6091], ["C", 0.1678, 0.6678, 0.595], ["C", 0.3319, 0.0013, 0.5965], ["C", 0.1659, 0.1707, 0.5938], ["C", 0.3349, 0.503, 0.595], ["C", 0.5013, 0.832, 0.5941], ["C", 0.497, 0.331, 0.5955], ["C", 0.6681, 0.6657, 0.5945], ["C", 0.8309, 0.999, 0.5954], ["C", 0.665, 0.1663, 0.5942], ["C", 0.8317, 0.4977, 0.5979], ["C", 0.9988, 0.8356, 0.5952], ["C", 0.9974, 0.3333, 0.596], ["Si", 0.1668, 0.6666, 0.5531], ["Si", 0.3327, 0.0006, 0.5535], ["Si", 0.1669, 0.1678, 0.5527], ["Si", 0.3335, 0.5003, 0.553], ["Si", 0.5002, 0.8325, 0.5524], ["Si", 0.4993, 0.3324, 0.5534], ["Si", 0.6674, 0.6666, 0.5528], ["Si", 0.8327, 0.9996, 0.5531], ["Si", 0.6666, 0.1672, 0.5528], ["Si", 0.8328, 0.499, 0.554], ["Si", 0.9995, 0.8337, 0.5532], ["Si", 0.9993, 0.3333, 0.5534], ["C", 0.1667, 0.5, 0.5391], ["C", 0.3333, 0.8333, 0.5391], ["C", 0.1667, 1.0, 0.5391], ["C", 0.3333, 0.3333, 0.5391], ["C", 0.5, 0.6667, 0.5391], ["C", 0.5, 0.1667, 0.5391], ["C", 0.6667, 0.5, 0.5391], ["C", 0.8333, 0.8333, 0.5391], ["C", 0.6667, 1.0, 0.5391], ["C", 0.8333, 0.3333, 0.5391], ["C", 0.0, 0.6667, 0.5391], ["C", 0.0, 0.1667, 0.5391], ["Si", 0.1667, 0.5, 0.497], ["Si", 0.3333, 0.8333, 0.497], ["Si", 0.1667, 1.0, 0.497], ["Si", 0.3333, 0.3333, 0.497], ["Si", 0.5, 0.6667, 0.497], ["Si", 0.5, 0.1667, 0.497], ["Si", 0.6667, 0.5, 0.497], ["Si", 0.8333, 0.8333, 0.497], ["Si", 0.6667, 1.0, 0.497], ["Si", 0.8333, 0.3333, 0.497], ["Si", 0.0, 0.6667, 0.497], ["Si", 0.0, 0.1667, 0.497], ["C", 0.1667, 0.6667, 0.483], ["C", 0.3333, 0.0, 0.483], ["C", 0.1667, 0.1667, 0.483], ["C", 0.3333, 0.5, 0.483], ["C", 0.5, 0.8333, 0.483], ["C", 0.5, 0.3333, 0.483], ["C", 0.6667, 0.6667, 0.483], ["C", 0.8333, 0.0, 0.483], ["C", 0.6667, 0.1667, 0.483], ["C", 0.8333, 0.5, 0.483], ["C", 0.0, 0.8333, 0.483], ["C", 0.0, 0.3333, 0.483], ["Si", 0.1667, 0.6667, 0.441], ["Si", 0.3333, 0.0, 0.441], ["Si", 0.1667, 0.1667, 0.441], ["Si", 0.3333, 0.5, 0.441], ["Si", 0.5, 0.8333, 0.441], ["Si", 0.5, 0.3333, 0.441], ["Si", 0.6667, 0.6667, 0.441], ["Si", 0.8333, 0.0, 0.441], ["Si", 0.6667, 0.1667, 0.441], ["Si", 0.8333, 0.5, 0.441], ["Si", 0.0, 0.8333, 0.441], ["Si", 0.0, 0.3333, 0.441], ["C", 1.0, 0.5, 0.4272], ["C", 0.1667, 0.8333, 0.4272], ["C", 0.0, 0.0, 0.4272], ["C", 0.1667, 0.3333, 0.4272], ["C", 0.3333, 0.6667, 0.4272], ["C", 0.3333, 0.1667, 0.4272], ["C", 0.5, 0.5, 0.4272], ["C", 0.6667, 0.8333, 0.4272], ["C", 0.5, 1.0, 0.4272], ["C", 0.6667, 0.3333, 0.4272], ["C", 0.8333, 0.6667, 0.4272], ["C", 0.8333, 0.1667, 0.4272], ["Si", 1.0, 0.5, 0.3851], ["Si", 0.1667, 0.8333, 0.3851], ["Si", 0.0, 0.0, 0.3851], ["Si", 0.1667, 0.3333, 0.3851], ["Si", 0.3333, 0.6667, 0.3851], ["Si", 0.3333, 0.1667, 0.3851], ["Si", 0.5, 0.5, 0.3851], ["Si", 0.6667, 0.8333, 0.3851], ["Si", 0.5, 1.0, 0.3851], ["Si", 0.6667, 0.3333, 0.3851], ["Si", 0.8333, 0.6667, 0.3851], ["Si", 0.8333, 0.1667, 0.3851], ["C", 0.1667, 0.6667, 0.3711], ["C", 0.3333, 0.0, 0.3711], ["C", 0.1667, 0.1667, 0.3711], ["C", 0.3333, 0.5, 0.3711], ["C", 0.5, 0.8333, 0.3711], ["C", 0.5, 0.3333, 0.3711], ["C", 0.6667, 0.6667, 0.3711], ["C", 0.8333, 0.0, 0.3711], ["C", 0.6667, 0.1667, 0.3711], ["C", 0.8333, 0.5, 0.3711], ["C", 0.0, 0.8333, 0.3711], ["C", 0.0, 0.3333, 0.3711], ["H", 0.1667, 0.6667, 0.3473], ["H", 0.3333, 0.0, 0.3473], ["H", 0.1667, 0.1667, 0.3473], ["H", 0.3333, 0.5, 0.3473], ["H", 0.5, 0.8333, 0.3473], ["H", 0.5, 0.3333, 0.3473], ["H", 0.6667, 0.6667, 0.3473], ["H", 0.8333, 0.0, 0.3473], ["H", 0.6667, 0.1667, 0.3473], ["H", 0.8333, 0.5, 0.3473], ["H", 0.0, 0.8333, 0.3473], ["H", 0.0, 0.3333, 0.3473], ["Si", 0.9963, 0.4972, 0.0007], ["Si", 0.1666, 0.8357, 0.9982], ["Si", 0.9988, 0.998, 0.0012], ["Si", 0.1631, 0.3349, 0.0006], ["Si", 0.333, 0.6649, 0.0012], ["Si", 0.3397, 0.1719, 0.9974], ["Si", 0.4974, 0.5012, 0.9979], ["Si", 0.6704, 0.8336, 0.0015], ["Si", 0.505, 0.9951, 0.9974], ["Si", 0.6655, 0.3326, 0.0012], ["Si", 0.8336, 0.6647, 0.0013], ["Si", 0.8369, 0.164, 0.999], ["C", 0.1656, 0.6672, 0.0127], ["C", 0.3375, 0.0017, 0.0109], ["C", 0.1692, 0.1668, 0.0125], ["C", 0.3324, 0.4993, 0.0146], ["C", 0.4999, 0.8305, 0.0143], ["C", 0.5003, 0.3353, 0.0134], ["C", 0.6667, 0.6641, 0.0136], ["C", 0.8356, 0.0005, 0.0152], ["C", 0.6683, 0.1654, 0.0124], ["C", 0.8323, 0.4984, 0.0146], ["C", 0.0, 0.8326, 0.0143], ["C", 0.9973, 0.3329, 0.0147], ["Si", 0.1665, 0.6668, 0.0555], ["Si", 0.3344, 0.0007, 0.0545], ["Si", 0.1677, 0.1667, 0.0553], ["Si", 0.3334, 0.4998, 0.056], ["Si", 0.4996, 0.8328, 0.0559], ["Si", 0.4995, 0.3337, 0.0555], ["Si", 0.6661, 0.6656, 0.0557], ["Si", 0.8339, 0.0004, 0.0564], ["Si", 0.667, 0.166, 0.0552], ["Si", 0.8331, 0.4994, 0.0564], ["Si", 0.9999, 0.8334, 0.0561], ["Si", 0.9991, 0.3331, 0.0561], ["C", 0.1667, 0.5, 0.0698], ["C", 0.3333, 0.8333, 0.0698], ["C", 0.1667, 1.0, 0.0698], ["C", 0.3333, 0.3333, 0.0698], ["C", 0.5, 0.6667, 0.0698], ["C", 0.5, 0.1667, 0.0698], ["C", 0.6667, 0.5, 0.0698], ["C", 0.8333, 0.8333, 0.0698], ["C", 0.6667, 1.0, 0.0698], ["C", 0.8333, 0.3333, 0.0698], ["C", 0.0, 0.6667, 0.0698], ["C", 0.0, 0.1667, 0.0698], ["Si", 0.1667, 0.5, 0.1119], ["Si", 0.3333, 0.8333, 0.1119], ["Si", 0.1667, 1.0, 0.1119], ["Si", 0.3333, 0.3333, 0.1119], ["Si", 0.5, 0.6667, 0.1119], ["Si", 0.5, 0.1667, 0.1119], ["Si", 0.6667, 0.5, 0.1119], ["Si", 0.8333, 0.8333, 0.1119], ["Si", 0.6667, 1.0, 0.1119], ["Si", 0.8333, 0.3333, 0.1119], ["Si", 0.0, 0.6667, 0.1119], ["Si", 0.0, 0.1667, 0.1119], ["C", 0.1667, 0.6667, 0.1259], ["C", 0.3333, 0.0, 0.1259], ["C", 0.1667, 0.1667, 0.1259], ["C", 0.3333, 0.5, 0.1259], ["C", 0.5, 0.8333, 0.1259], ["C", 0.5, 0.3333, 0.1259], ["C", 0.6667, 0.6667, 0.1259], ["C", 0.8333, 0.0, 0.1259], ["C", 0.6667, 0.1667, 0.1259], ["C", 0.8333, 0.5, 0.1259], ["C", 0.0, 0.8333, 0.1259], ["C", 0.0, 0.3333, 0.1259], ["Si", 0.1667, 0.6667, 0.1678], ["Si", 0.3333, 0.0, 0.1678], ["Si", 0.1667, 0.1667, 0.1678], ["Si", 0.3333, 0.5, 0.1678], ["Si", 0.5, 0.8333, 0.1678], ["Si", 0.5, 0.3333, 0.1678], ["Si", 0.6667, 0.6667, 0.1678], ["Si", 0.8333, 0.0, 0.1678], ["Si", 0.6667, 0.1667, 0.1678], ["Si", 0.8333, 0.5, 0.1678], ["Si", 0.0, 0.8333, 0.1678], ["Si", 0.0, 0.3333, 0.1678], ["C", 1.0, 0.5, 0.1817], ["C", 0.1667, 0.8333, 0.1817], ["C", 0.0, 0.0, 0.1817], ["C", 0.1667, 0.3333, 0.1817], ["C", 0.3333, 0.6667, 0.1817], ["C", 0.3333, 0.1667, 0.1817], ["C", 0.5, 0.5, 0.1817], ["C", 0.6667, 0.8333, 0.1817], ["C", 0.5, 1.0, 0.1817], ["C", 0.6667, 0.3333, 0.1817], ["C", 0.8333, 0.6667, 0.1817], ["C", 0.8333, 0.1667, 0.1817], ["Si", 1.0, 0.5, 0.2238], ["Si", 0.1667, 0.8333, 0.2238], ["Si", 0.0, 0.0, 0.2238], ["Si", 0.1667, 0.3333, 0.2238], ["Si", 0.3333, 0.6667, 0.2238], ["Si", 0.3333, 0.1667, 0.2238], ["Si", 0.5, 0.5, 0.2238], ["Si", 0.6667, 0.8333, 0.2238], ["Si", 0.5, 1.0, 0.2238], ["Si", 0.6667, 0.3333, 0.2238], ["Si", 0.8333, 0.6667, 0.2238], ["Si", 0.8333, 0.1667, 0.2238], ["C", 0.1667, 0.6667, 0.2378], ["C", 0.3333, 0.0, 0.2378], ["C", 0.1667, 0.1667, 0.2378], ["C", 0.3333, 0.5, 0.2378], ["C", 0.5, 0.8333, 0.2378], ["C", 0.5, 0.3333, 0.2378], ["C", 0.6667, 0.6667, 0.2378], ["C", 0.8333, 0.0, 0.2378], ["C", 0.6667, 0.1667, 0.2378], ["C", 0.8333, 0.5, 0.2378], ["C", 0.0, 0.8333, 0.2378], ["C", 0.0, 0.3333, 0.2378], ["H", 0.1667, 0.6667, 0.2616], ["H", 0.3333, 0.0, 0.2616], ["H", 0.1667, 0.1667, 0.2616], ["H", 0.3333, 0.5, 0.2616], ["H", 0.5, 0.8333, 0.2616], ["H", 0.5, 0.3333, 0.2616], ["H", 0.6667, 0.6667, 0.2616], ["H", 0.8333, 0.0, 0.2616], ["H", 0.6667, 0.1667, 0.2616], ["H", 0.8333, 0.5, 0.2616], ["H", 0.0, 0.8333, 0.2616], ["H", 0.0, 0.3333, 0.2616], ["O", 0.2887, 0.5005, 0.756], ["Si", 0.6833, 0.5724, 0.7285], ["O", 0.6531, 0.1776, 0.8087], ["N", 0.6377, 0.5857, 0.8689], ["N", 0.5367, 0.7555, 0.9176], ["Al", 0.9951, 0.8334, 0.9464], ["N", 0.1406, 0.1897, 0.9155], ["Al", 0.8284, 0.6522, 0.8879], ["N", 0.0577, 0.0885, 0.7488], ["O", 0.147, 0.8396, 0.9626], ["Al", 0.0013, 0.6767, 0.6636], ["O", 0.8532, 0.1495, 0.963], ["O", 0.9836, 0.4918, 0.9632], ["N", 0.5569, 0.0663, 0.7489], ["Al", 0.3836, 0.0543, 0.7215], ["Al", 0.9917, 0.3802, 0.7531], ["Al", 0.9975, 0.6922, 0.8355], ["N", 0.1469, 0.3346, 0.963], ["O", 0.8378, 0.0625, 0.7163], ["Al", 0.7545, 0.0061, 0.8708], ["O", 0.9415, 0.7917, 0.9107], ["N", 0.7227, 0.1562, 0.8643], ["Si", 0.4484, 0.8848, 0.7592], ["Si", 0.5984, 0.164, 0.8437], ["O", 0.8027, 0.2833, 0.7571], ["N", 0.1709, 0.3447, 0.6475], ["Al", 0.7118, 0.7188, 0.8366], ["Si", 0.3285, 0.9375, 0.8196], ["Al", 0.7177, 0.5256, 0.7897], ["O", 0.0483, 0.2969, 0.7822], ["Si", 0.1454, 0.9967, 0.7435], ["O", 0.7446, 0.0451, 0.911], ["Si", 0.4409, 0.6174, 0.9406], ["O", 0.1973, 0.9687, 0.7117], ["Al", 0.7071, 0.1097, 0.7202], ["O", 0.1791, 0.799, 0.8293], ["O", 0.3215, 0.0805, 0.81], ["N", 0.6317, 0.2779, 0.6489], ["O", 0.3267, 0.8406, 0.7327], ["O", 0.5167, 0.5032, 0.6441], ["O", 0.0745, 0.8477, 0.7633], ["O", 0.122, 0.1656, 0.6935], ["O", 0.3893, 0.8792, 0.7921], ["O", 0.8045, 0.1522, 0.6455], ["O", 0.3455, 0.6767, 0.6462], ["O", 0.9027, 0.5892, 0.8027], ["Si", 0.6479, 0.2094, 0.7743], ["Si", 0.0077, 0.98, 0.8497], ["Al", 0.8234, 0.4954, 0.9447], ["O", 0.3708, 0.6044, 0.864], ["Si", 0.0117, 0.1581, 0.7191], ["O", 0.1837, 0.0694, 0.8621], ["Si", 0.2441, 0.2122, 0.887], ["O", 0.2962, 0.1732, 0.6461], ["Al", 0.4178, 0.6036, 0.7268], ["O", 0.241, 0.496, 0.8153], ["O", 0.7865, 0.9652, 0.7835], ["O", 0.2585, 0.3167, 0.8538], ["O", 0.6548, 0.8051, 0.6455], ["O", 0.3235, 0.6496, 0.9635], ["O", 0.0685, 0.5725, 0.7532], ["O", 0.7266, 0.7366, 0.7352], ["Al", 0.4218, 0.3085, 0.762], ["Al", 0.9678, 0.0882, 0.7833], ["O", 0.0312, 0.6622, 0.7], ["O", 0.8367, 0.6718, 0.6471], ["Al", 0.6438, 0.6321, 0.6675], ["O", 0.9311, 0.0535, 0.8662], ["N", 0.7173, 0.473, 0.9104], ["O", 0.6711, 0.3507, 0.9642], ["O", 0.0331, 0.5253, 0.6477], ["Al", 0.0097, 0.1569, 0.9454], ["O", 0.6539, 0.8321, 0.8558], ["Si", 0.2399, 0.467, 0.8507], ["O", 0.884, 0.3414, 0.9066], ["Si", 0.2276, 0.4101, 0.7855], ["O", 0.525, 0.9827, 0.9621], ["N", 0.4765, 0.4996, 0.9599], ["O", 0.3639, 0.2049, 0.9602], ["Si", 0.005, 0.4822, 0.8869], ["N", 0.4211, 0.3054, 0.9013], ["O", 0.5825, 0.3066, 0.8536], ["Al", 0.5198, 0.8168, 0.6679], ["O", 0.0149, 0.0367, 0.644], ["O", 0.0573, 0.0711, 0.816], ["O", 0.4835, 0.2195, 0.7029], ["O", 0.7935, 0.5547, 0.7522], ["O", 0.1073, 0.5802, 0.9129], ["O", 0.853, 0.6613, 0.9641], ["Al", 0.1702, 0.6733, 0.7204], ["O", 0.309, 0.3133, 0.7919], ["Al", 0.2493, 0.1808, 0.8241], ["Si", 0.6585, 0.132, 0.6622], ["O", 0.5126, 0.7739, 0.7535], ["O", 0.3012, 0.4932, 0.9211], ["O", 0.9949, 0.9909, 0.9634], ["O", 0.4508, 0.0052, 0.8456], ["Si", 0.5861, 0.4132, 0.8826], ["O", 0.6793, 0.8384, 0.9661], ["O", 0.3248, 0.1238, 0.7526], ["O", 0.5897, 0.3319, 0.7773], ["Al", 0.6244, 0.9233, 0.9401], ["N", 0.6621, 0.6536, 0.7986], ["O", 0.2575, 0.5884, 0.7021], ["O", 0.5932, 0.9903, 0.6894], ["O", 0.5053, 0.4755, 0.7399], ["N", 0.6829, 0.5113, 0.6938], ["O", 0.5281, 0.6802, 0.6924], ["Al", 0.1941, 0.5141, 0.6651], ["O", 0.5204, 0.9851, 0.6428], ["O", 0.5898, 0.1747, 0.9165], ["N", 0.9115, 0.798, 0.8468], ["O", 0.145, 0.8186, 0.645], ["O", 0.9412, 0.5738, 0.8678], ["O", 0.0388, 0.322, 0.7219], ["Al", 0.6853, 0.7896, 0.7699], ["Si", 0.1541, 0.1818, 0.6587], ["Al", 0.5358, 0.6883, 0.881], ["O", 0.7295, 0.251, 0.6943], ["Al", 0.5268, 0.2771, 0.9348], ["O", 0.0819, 0.4277, 0.863], ["Si", 0.6276, 0.3341, 0.6849], ["Al", 0.1541, 0.5035, 0.9429], ["Si", 0.73, 0.1906, 0.901], ["Al", 0.9773, 0.6624, 0.7662], ["Al", 0.3004, 0.3356, 0.9397]]}, "definitions": "The barrier for holes is the channel's valence edge less the insulator's, and that for electrons is the insulator's conduction edge less the channel's. By our own rule, the glass's valence edge passes over one filled level for every 20 anions, which in oxides usually puts it 0.2 to 0.7 eV under the highest, and with nitrogen can put it further. Its conduction edge passes over up to as many empty levels that are spread over fewer than ten atoms.", "run_times": ["r²SCAN and HSE06 on the channel's crystal (8 atoms): 8 s on 16 vCPUs (Intel Xeon).", "melt, quench and vibrations of the glass with PET-MAD, 6 runs (122 atoms): 1,473 to 1,569 s each on 4 vCPUs (Intel Xeon).", "r²SCAN relaxation of the glass in the DFT code, 6 runs (122 atoms): 117 to 403 s each on 16 vCPUs (AMD EPYC, Intel Xeon).", "levels of the glass in the DFT code, once with HSE06 and twice with dielectric-dependent PBE0, 6 runs (122 atoms): 204 to 504 s each on 16 vCPUs (Intel Xeon).", "melt and quench of the insulator on the channel with PET-MAD, 10 runs (294 atoms): 1,216 to 2,300 s each on 16 vCPUs (AMD EPYC, Intel Xeon).", "r²SCAN relaxation of the stack in the DFT code, 10 runs (390 atoms): 156 to 381 s each on 16 vCPUs (AMD EPYC, Intel Xeon)."]}